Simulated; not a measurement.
{"formula": "Sc3SnC", "space_group": "Pm-3m", "property": "shifts of the vibrations at Γ with pressure", "method": {"name": "harmonic modes at Γ, from force constants by perturbation theory in r²SCAN, in cells with 2% less and more volume, with the shape and atoms relaxed", "program": "The DFT code, with our own scripts for the modes and their slopes", "known_error": "In our only test on a metal, Sb, the slope was nearly twice the measured one, while in 14 insulators without moments, half of 62 measured slopes, all under 10 cm⁻¹ per GPa, were met within 0.4."}, "notes": ["A Grüneisen parameter is −d ln ν/d ln V, and a slope is that times the frequency over the bulk modulus, both at zero pressure and 0 K.", "In our tests, two codes' Grüneisen parameters differed by up to 0.15 for lines above 170 cm⁻¹, and mostly by up to 0.4 for those from 90 to 150, and none under 90 was compared. For a line near 90 cm⁻¹ that pressure softens fast, they were −5.9 and −4.4.", "In our tests on 20 non-magnetic metals in r²SCAN, 1.5 times the k-points along each axis changed the highest line's Grüneisen parameter by 3% or less in 18, and by 10 and 14% in the other two.", "The k-points can move a metal's low modes far: in our tests a denser mesh raised one by half in one metal, and made a large imaginary one real in another.", "The values leave out spin–orbit coupling."], "caution": "Some of these results are doubtful; see the notes after them.", "structure": {"cell": {"a": 4.523}, "sites": [["Sc", "3c", 0, 0.5, 0.5], ["Sn", "1a", 0, 0, 0], ["C", "1b", 0.5, 0.5, 0.5]], "relaxed_in": "r²SCAN", "starting_structure": "a calculated one from the Materials Project"}, "values": {"highest_mode_slope_cm-1_per_GPa": 8.0, "highest_mode_gruneisen_parameter": 1.71, "least_gruneisen_parameter_of_modes_from_50_cm-1": 1.01, "modes": [{"frequency_cm-1": 144, "symmetry": "T1u", "allowed_in": "infrared", "gruneisen_parameter": 1.9, "slope_cm-1_per_GPa": 2.6, "kinetic_energy_and_motion": "Sn 55%, Sc 43%"}, {"frequency_cm-1": 220, "symmetry": "T2u", "allowed_in": "neither Raman nor infrared", "gruneisen_parameter": 1.12, "slope_cm-1_per_GPa": 2.3, "kinetic_energy_and_motion": "Sc 100%"}, {"frequency_cm-1": 278, "symmetry": "T1u", "allowed_in": "infrared", "gruneisen_parameter": 1.01, "slope_cm-1_per_GPa": 2.6, "kinetic_energy_and_motion": "Sc 94%"}, {"frequency_cm-1": 503, "symmetry": "T1u", "allowed_in": "infrared", "gruneisen_parameter": 1.71, "slope_cm-1_per_GPa": 8.0, "kinetic_energy_and_motion": "C 87%; stretches Sc–C"}], "bulk_modulus_GPa": 107}, "ground_state": {"method": "r²SCAN", "program": "dft", "energy_above_hull_meV_per_atom": 0, "magnetic_order": "none"}, "notes_on_the_results": {"notes": ["If it's really a metal, free electrons largely hide the infrared lines.", "A separate calculation of its harmonic spectrum, by frozen waves, found no imaginary mode at its own wavevectors."]}, "run_times": {"this_property": ["r²SCAN relaxation in a fixed cell, 3 runs (5 atoms, 11×11×11 k-mesh, 1 step): 7 s each on 4 vCPUs (AMD EPYC), summing to 21 s.", "r²SCAN DFPT Γ-point phonons with their ground state, 3 runs (5 atoms, 11×11×11 k-mesh): 92 s to 2.1 min each on 16 vCPUs (AMD EPYC), summing to 5.7 min.", "Together these used 92 vCPU-minutes."]}}